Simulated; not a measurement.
{"formula": "RbCaCdF6", "space_group": "Imma", "property": "orbital make-up of the electronic states", "method": {"name": "r²SCAN, with Löwdin's projections of the states", "program": "our DFT code", "known_error": "In our tests on 61 crystals, our DFT code and VASP agreed within 0.05 eV on a centre and 1 point on a share nine times in ten, but another choice of orbitals often changes a share by 10 to 60% of itself, and typically moves a centre by 0.1 eV, or by 0.3 for an early metal's d and 0.7 for a metal's p."}, "notes": ["Our DFT code projects the states on free atoms' orbitals, made orthogonal by Löwdin's method, and our own script averages over energy, so counts and shares are approximate.", "A shell's centre is the mean energy of the middle 80% of its filled states, over all its element's atoms, and its marks are the means around their 10% and 90% points. Its count includes its share of the bonds, so a formally empty shell has one too.", "What a shell has below the lowest energy that is counted, as in the 2s bands of N, O and F, is left out, so its count can be short.", "In our tests against measurement (in arXiv:1505.05245 and arXiv:2007.11150), r²SCAN put the d states of Zn and Cd 1.6 to 3.2 eV too high.", "Energies are from the valence-band top, and states are counted down to −12 eV, or −17 for Rb 4p and Cd 4d. A shell may have gaps between its marks, so its centre is a mean and needn't be a level. Weight in a distant band can pull a mark far out, and the centre too.", "The shares of the highest filled and the lowest empty state are means over any states that are degenerate with them. Those within 0.3 eV can differ, since a flatter band nearby can outweigh that state.", "The rest of the states lies in shells that aren't named, such as most elements' outer s, or in no orbital, as between the atoms. Most metals' empty p shells aren't projected on, so their neighbours' counts and shares take in part of that weight.", "The empty d shell of Ca is projected on for the shares, and not for the counts.", "The d shell of Ca is wide enough to take in part of the neighbours' states, so its weight in the filled states can be too high.", "These states are calculated without spin–orbit coupling, which would split Rb 4p.", "The remaining notes are on the crystal's structure and ground state.", "r²SCAN can choose the wrong magnetic order, or give one to a crystal that really has none."], "caution": "The crystal's structure or ground state is in some doubt; see the notes after the results.", "structure": {"cell": {"a": 7.439, "b": 7.8, "c": 10.462}, "sites": [["Rb", "4e", 0, 0.25, 0.6452], ["Ca", "4c", 0.25, 0.25, 0.25], ["Cd", "4a", 0, 0, 0], ["F", "4e", 0, 0.25, 0.1034], ["F", "4e", 0, 0.25, 0.3681], ["F", "16j", 0.1945, 0.0308, 0.861]], "relaxed_in": "r²SCAN", "starting_structure": "a calculated one from the Alexandria database"}, "values": {"filled_shells": {"Rb 4p": {"electrons_per_atom": 6.0, "centre_eV": -6.86, "lower_mark_eV": -7.0, "upper_mark_eV": -6.6}, "Cd 4d": {"electrons_per_atom": 9.7, "centre_eV": -5.69, "lower_mark_eV": -6.3, "upper_mark_eV": -3.0}, "F 2p": {"electrons_per_atom": 5.7, "centre_eV": -1.49, "lower_mark_eV": -3.5, "upper_mark_eV": -0.4}}, "shares_within_0.3_eV_of_the_valence_band_top_percent": {"F 2p": 88, "Cd 4d": 10, "the rest": 1}, "shares_within_0.3_eV_of_the_conduction_band_bottom_percent": {"F 2p": 79, "Cd 4d": 19, "the rest": 1}, "shares_of_the_highest_filled_state_percent": {"F 2p": 83, "Cd 4d": 15, "the rest": 1}, "shares_of_the_lowest_empty_state_percent": {"F 2p": 78, "Cd 4d": 20, "Ca 3d": 1, "the rest": 1}}, "ground_state": {"method": "r²SCAN", "program": "our DFT code", "energy_above_hull_meV_per_atom": 85, "magnetic_order": "antiferromagnetic"}, "notes_on_the_results": {"notes": ["The highest energy at which Rb 4p holds most of the states is −6.74 eV, and the next band begins 0.15 eV above that.", "The remaining notes are on the crystal's structure and ground state.", "Where a spin is spread over several atoms, as here, the gap in r²SCAN was typically about half of HSE06's in our tests."]}, "run_times": {"this_property": ["Our DFT code, r²SCAN single point with density of states, 2 runs (18 atoms, 5×5×5 k-mesh, 9×9×9 k-mesh for the density of states, spin-polarised): 1.7 to 2.6 min each on 16 vCPUs (Intel Xeon).", "Of these, the runs added for the analysis of the shells (methods run: r²SCAN) used 27 vCPU-minutes.", "Of these, the runs added for the analysis of the band edges (methods run: r²SCAN) used 42 vCPU-minutes.", "A calculation may also rest on runs that weren't added for it."]}}